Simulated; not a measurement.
{"title": "HF turning OH into H₂O, with H₂O as the proton's relay, on hydroxylated monoclinic ZrO₂(-111), with 4.5 bridging OH per nm²", "sort": "an anion's removal by an acid", "process": "chemical etching, by neutral molecules or atoms in a vacuum, with no ions, light or solvent", "equation": "*Zr + *OH + HF(g) + H₂O(g) → *Zr–F + H₂O(g) + H₂O(g)", "notation": "A star marks an atom that is bound to the rest of the solid, a dot a dangling bond, and (g) one molecule or atom in the gas.", "surface": "hydroxylated monoclinic ZrO₂(-111), with 4.5 bridging OH per nm².", "molecules": ["HF, hydrogen fluoride", "H₂O, water"], "series": [{"series": "A molecule parts over two of the surface's atoms (the proton's relay: H₂O; the surface: hydroxylated monoclinic ZrO₂(-111), with 4.5 bridging OH per nm²; the atoms to which its halves are drawn: Zr and OH)", "what_changes": "the etchant", "here": "HF"}, {"series": "A molecule parts over two of the surface's atoms (the etchant: HF; the surface: hydroxylated monoclinic ZrO₂(-111), with 4.5 bridging OH per nm²; the atoms to which its halves are drawn: Zr and OH)", "what_changes": "the proton's relay", "here": "H₂O"}, {"series": "A molecule parts over two of the surface's atoms (the etchant: HF; the proton's relay: H₂O; the atoms to which its halves are drawn: a cation and OH)", "what_changes": "the surface and its site", "here": "hydroxylated monoclinic ZrO₂(-111), with 4.5 bridging OH per nm²; Zr and OH"}], "method": {"slab": "The slab was cut from the bulk crystal, with 3 trilayers, of which the lowest is held. Water was split on it, at places that were sought with the learned potential PET-MAD and ranked in r²SCAN+rVV10. Its back has the same ending, which is held too. For this record DFT relaxed all but the 45 held atoms of the slab's 126 (Zr₃₆H₁₂O₇₈), in a periodic cell of 11.97 by 12.18 Å at 114° (1.33 nm²) that is 27.5 Å high.", "dft": "Plane-wave PAW DFT, with a cutoff of 570 eV (around which the plane waves fade out), the Γ point alone, Gaussian smearing of 0.01 eV and a dipole correction. Each gas is one molecule in a box, at the same cutoff. Structures were converged on r²SCAN+rVV10's own forces, to 0.03 eV/Å unless a doubt says otherwise, by our optimiser, in which a learned potential only chooses the next point. Each energy is then a single point with a search for lower electronic states, magnetic ones included. The values in HSE06-D3(BJ), rev-vdW-DF2, RPBE and ωB97M-V are such single points on r²SCAN+rVV10's structures, and not those methods' own minima or saddles. RPBE has no dispersion term, so can put a state that dispersion binds, as it does a large adsorbed molecule, far too high.", "search": "Paths were searched with the potential PET-MAD (PET-MAD-S 1.6, learned from r²SCAN without spin), with D3(BJ) added. From 7 choices of reacting atoms it relaxed 179 poses with the bonds half made, tried to climb from 28 of them to saddles, and drove the bonds from 16 other starts, and found 20 paths, repeats included. The choices were of these sorts: over two bonded atoms; over two atoms that aren't bonded. One of the lowest paths was then tried in DFT. A lower path, or another reaction altogether, may exist. Any barrier between the gas and the path's start wasn't searched for in DFT. Beside those counts, a second search from 40 new starts, with another learned potential, offered DFT two further paths. The lowest product was also sought by a second search, from new starts.", "zero_point_terms": "They are harmonic, from the vibrations of 9 atoms at and around the reacting bonds, with all the others held."}, "known_errors": ["This sort of step hasn't been checked against measurements. Where 17 saddles from the same search were set against experiments, mostly for small molecules on silicon and metals, r²SCAN+rVV10's energy from the gas was off by 0.38 eV on average (70% of their mean size), and too low in 16.", "In a random 44 steps with a whole barrier, a harder search from another seed moved that by a mean 0.04 eV (3%), and lowered no highest saddle by over 0.05 eV, but in two it found only a barrier 0.3 or 0.5 eV (5 or 48%) higher. Of eight with a partial or stray path, it lowered one by 1.05 eV (75% of those barriers' mean). Of 11 with no barrier, it gave a saddle in one. ", "Energies are electronic ones, extrapolated to no smearing, with no zero-point, thermal or entropy terms and no spin–orbit coupling. They hold for this slab and coverage, and the slab's size wasn't varied for this case."], "reacting_bonds": {"mechanism_searched": "The molecule's F goes to Zr. Its H goes to OH, which leaves as H₂O. The proton goes by way of H₂O, which takes it and gives up one of its own.", "site_and_mechanism": "over two bonded atoms", "bonds_to_form": ["Zr97–F127", "O129–H128", "O119–H130"], "bonds_to_break": ["F127–H128", "O129–H130"], "bonds_free_to_break_or_stay": ["O119–Zr97", "O119–Zr103"]}, "outcome": "No barrier was found along this path. DFT followed it downhill to the reacted state. It starts 0.77 eV below the reactants apart, with the gas's nearest atom 2.5 Å from one of the surface's. The gas can also stay whole, as the adsorbed complex, and the barrier from that is unknown. The step's largest rise is from the path's end to the products apart.", "values": [{"quantity": "barrier from the path's start to its end", "definition": "No saddle was found, in r²SCAN+rVV10. The other methods didn't test that.", "eV": {"r²SCAN+rVV10": 0.0}}, {"quantity": "largest rise", "definition": "Each method's own largest rise from one state to a later one, between the reactants and the products, among the states that it calculated. In r²SCAN+rVV10 it's from the path's end to the products apart.", "eV": {"r²SCAN+rVV10": 1.88, "HSE06-D3(BJ)": 1.79, "rev-vdW-DF2": 1.67, "RPBE": 0.91, "ωB97M-V": 1.81}, "agreement": "The slab's 4 methods with dispersion span 0.21 eV, or 11% of r²SCAN+rVV10's value.", "zero_point_term_to_add_eV": {"r²SCAN+rVV10": -0.22}}, {"quantity": "adsorption energy", "definition": "The energy of the adsorbed complex less that of the reactants apart. It's negative where the gas binds, before it reacts. Only places near the reacting sites were searched.", "eV": {"HSE06-D3(BJ)": -2.07, "rev-vdW-DF2": -1.95, "RPBE": -1.04, "ωB97M-V": -2.07}, "zero_point_term_to_add_eV": {"r²SCAN+rVV10": 0.15}}, {"quantity": "reaction energy", "definition": "The energy of the products apart less that of the reactants apart. It's negative where the step releases energy. The surface after was relaxed from this path's end, and may not be in its lowest form.", "eV": {"r²SCAN+rVV10": -0.51, "HSE06-D3(BJ)": -0.53, "rev-vdW-DF2": -0.51, "RPBE": -0.7, "ωB97M-V": -0.47}, "agreement": "The slab's 4 methods with dispersion agree on the sign, and span 0.06 eV, or 12% of r²SCAN+rVV10's value. RPBE, without dispersion, has the same sign as r²SCAN+rVV10.", "zero_point_term_to_add_eV": {"r²SCAN+rVV10": -0.01}}, {"quantity": "reaction energy before anything leaves", "definition": "The energy of the path's end less that of the reactants apart.", "eV": {"r²SCAN+rVV10": -2.39, "HSE06-D3(BJ)": -2.32, "rev-vdW-DF2": -2.18, "RPBE": -1.61, "ωB97M-V": -2.28}, "agreement": "The slab's 4 methods with dispersion agree on the sign, and span 0.21 eV, or 9% of r²SCAN+rVV10's value. RPBE, without dispersion, has the same sign as r²SCAN+rVV10.", "zero_point_term_to_add_eV": {"r²SCAN+rVV10": 0.21}}, {"quantity": "desorption energy of what leaves", "definition": "The energy of the products apart less that of the path's end. It includes the surface's relaxation afterwards, and no barrier to it was searched for.", "eV": {"r²SCAN+rVV10": 1.88, "HSE06-D3(BJ)": 1.79, "rev-vdW-DF2": 1.67, "RPBE": 0.91, "ωB97M-V": 1.81}, "agreement": "The slab's 4 methods with dispersion agree on the sign, and span 0.21 eV, or 11% of r²SCAN+rVV10's value. RPBE, without dispersion, has the same sign as r²SCAN+rVV10.", "zero_point_term_to_add_eV": {"r²SCAN+rVV10": -0.22}}], "notes": ["A separate search over sites and conformers found no product of this equation alone that lies more than 0.05 eV below this path's."], "states": {"about": "All of these are r²SCAN+rVV10's, unless a key names another method. An atom's number is its place in the cell, and a bonded neighbour is any atom within about 1.3 times the sum of the covalent radii, which at a saddle can be a mere contact. Energies count from the surface before the step, with any arriving gas far away. Stiff vibrations are the harmonic ones above 1300 cm⁻¹, of the atoms around the reacting bonds alone. A slab's gap and edges are those of the whole thin slab at its k-points, surface states and underside included, so they aren't the material's own. Where a molecule has no bound empty level, its LUMO is a state of its box. The dipole is the whole cell's, and is positive where its positive end is on top.", "in_order": [{"state": "the surface before the step", "is": "a minimum", "lengths_Å": {"O119–Zr97": 2.19, "O119–Zr103": 2.36}, "stiff_vibrations_per_cm": [3775], "bonded_neighbours_Å": {"Zr97": "O110 2.08, O95 2.15, O89 2.16, O119 2.19, O107 2.20, O86 2.21, O77 2.27", "O119": "H125 0.96, Zr97 2.19, Zr103 2.36"}, "bader_charges_e": {"Zr97": 2.67, "Zr103": 2.7, "O119": -1.26}, "gap_eV": {"r²SCAN+rVV10": 4.43, "HSE06-D3(BJ)": 5.56}, "band_edges_from_the_vacuum_eV": {"r²SCAN+rVV10": {"highest_filled": -6.52, "lowest_empty": -2.09}, "HSE06-D3(BJ)": {"highest_filled": -7.22, "lowest_empty": -1.67}}, "dipole_e_Å": 0.0}, {"state": "the first arriving gas", "is": "a molecule of HF", "lengths_Å": {"F127–H128": 0.92}, "stiff_vibrations_per_cm": [4095], "bonded_neighbours_Å": {"F127": "H128 0.92", "H128": "F127 0.92"}, "bader_charges_e": {"F127": -0.72, "H128": 0.72}, "homo_lumo_gap_eV": {"r²SCAN+rVV10": 9.73, "HSE06-D3(BJ)": 10.74}}, {"state": "the second arriving gas", "is": "a molecule of H₂O", "lengths_Å": {"O129–H130": 0.96}, "stiff_vibrations_per_cm": [1643, 3811, 3912], "bonded_neighbours_Å": {"O129": "H130 0.96, H131 0.96", "H130": "O129 0.96"}, "bader_charges_e": {"O129": -1.14, "H130": 0.57}, "homo_lumo_gap_eV": {"r²SCAN+rVV10": 7.22, "HSE06-D3(BJ)": 7.97}}, {"state": "the adsorbed complex", "is": "a minimum off the path, the lowest that was found with the gas whole, which may lie at another site", "lengths_Å": {"O129–H128": 2.87, "F127–H128": 1.03, "O129–H130": 1.03, "O129–Zr103": 2.29, "F127–Zr100": 2.37}, "stiff_vibrations_per_cm": [1668, 2119, 2492, 3772, 3837], "bonded_neighbours_Å": {"Zr100": "O79 2.04, O94 2.10, O107 2.10, O113 2.11, O109 2.23, O89 2.32, F127 2.37", "Zr103": "O82 2.04, O86 2.13, O107 2.15, O111 2.16, O114 2.21, O129 2.29, O117 2.34", "F127": "H128 1.03, Zr100 2.37", "H128": "F127 1.03", "O129": "H131 0.97, H130 1.03, Zr103 2.29", "H130": "O129 1.03"}, "bader_charges_e": {"Zr100": 2.69, "Zr103": 2.69, "F127": -0.78, "H128": 0.72, "O129": -1.25, "H130": 0.66, "sum over the atoms from the gas": -0.06}, "gap_eV": {"r²SCAN+rVV10": 4.43, "HSE06-D3(BJ)": 5.54}, "dipole_e_Å": 0.0, "other_bonds_since_the_reactants": "Zr100–F127 and Zr103–O129 formed"}, {"state": "the path's start", "is": "no minimum, but the point from which DFT's free relaxation began, as the potential's search placed it", "energy_eV": -0.77, "lengths_Å": {"Zr97–F127": 4.09, "O129–H128": 1.64, "O119–H130": 2.66, "F127–H128": 0.95, "O129–H130": 0.96, "O119–Zr97": 2.21, "O119–Zr103": 2.4}}, {"state": "the path's end", "is": "a minimum", "energy_eV": -2.39, "lengths_Å": {"Zr97–F127": 2.06, "O129–H128": 0.99, "O119–H130": 1.01, "F127–H128": 1.61, "O129–H130": 1.6, "O119–Zr97": 4.06, "O119–Zr103": 2.27}, "stiff_vibrations_per_cm": [1617, 1656, 2947, 3309, 3813, 3856], "bonded_neighbours_Å": {"Zr97": "F127 2.06, O110 2.09, O89 2.11, O95 2.14, O107 2.20, O86 2.21, O77 2.29", "O119": "H125 0.96, H130 1.01, Zr103 2.27", "F127": "Zr97 2.06", "H128": "O129 0.99", "O129": "H131 0.96, H128 0.99", "H130": "O119 1.01"}, "bader_charges_e": {"Zr97": 2.7, "Zr103": 2.71, "O119": -1.25, "F127": -0.79, "H128": 0.66, "O129": -1.21, "H130": 0.66}, "gap_eV": {"r²SCAN+rVV10": 4.4, "HSE06-D3(BJ)": 5.51}, "dipole_e_Å": 0.2}, {"state": "the surface after the step", "is": "a minimum", "lengths_Å": {"Zr97–F127": 1.98}, "bonded_neighbours_Å": {"Zr97": "F127 1.98, O110 2.10, O89 2.11, O95 2.13, O86 2.23, O107 2.24, O77 2.35", "Zr103": "O82 1.97, O107 2.12, O86 2.17, O111 2.19, O114 2.19, O117 2.20", "F127": "Zr97 1.98"}, "bader_charges_e": {"Zr97": 2.71, "Zr103": 2.67, "F127": -0.75}, "gap_eV": {"r²SCAN+rVV10": 4.37, "HSE06-D3(BJ)": 5.48}, "band_edges_from_the_vacuum_eV": {"r²SCAN+rVV10": {"highest_filled": -6.77, "lowest_empty": -2.4}, "HSE06-D3(BJ)": {"highest_filled": -7.47, "lowest_empty": -1.99}}, "dipole_e_Å": -0.23}, {"state": "the first leaving gas", "is": "a molecule of H₂O", "lengths_Å": {"O119–H130": 0.96}, "stiff_vibrations_per_cm": [1642, 3809, 3912], "bonded_neighbours_Å": {"O119": "H130 0.96, H125 0.96", "H130": "O119 0.96"}, "bader_charges_e": {"O119": -1.14, "H130": 0.57}, "homo_lumo_gap_eV": {"r²SCAN+rVV10": 7.22, "HSE06-D3(BJ)": 7.97}}, {"state": "the second leaving gas", "is": "a molecule of H₂O", "lengths_Å": {"O129–H128": 0.96}, "stiff_vibrations_per_cm": [1641, 3811, 3913], "bonded_neighbours_Å": {"H128": "O129 0.96", "O129": "H131 0.96, H128 0.96"}, "bader_charges_e": {"H128": 0.57, "O129": -1.14}, "homo_lumo_gap_eV": {"r²SCAN+rVV10": 7.22, "HSE06-D3(BJ)": 7.97}}]}, "structures": {"about": "Positions in Å of the reacting groups and the atoms that hold them, with the vacuum along +z. The minima and saddles are r²SCAN+rVV10's. The slab is periodic in its plane, so two bonded atoms may be printed a cell apart.", "the path's start": "O77 7.31 2.00 12.12; O82 11.75 2.84 13.20; O86 9.00 3.66 13.41; O89 8.11 0.06 13.70; O95 6.60 3.89 14.28; Zr97 7.77 2.09 14.35; Zr103 10.63 3.55 14.78; O107 9.84 1.53 14.82; O110 5.84 1.50 14.86; O111 12.17 5.20 14.88; O114 9.65 5.47 15.12; O117 12.37 2.57 15.76; O119 8.64 3.17 16.08; H125 8.15 3.95 16.37; F127 8.19 0.42 18.07; H128 8.76 1.14 18.34; O129 9.70 2.33 18.96; H130 9.38 3.17 18.63; H131 9.73 2.41 19.92", "the path's end": "O77 7.30 1.99 12.09; O82 11.78 2.81 13.18; O86 8.93 3.62 13.51; O89 8.11 0.04 13.67; O95 6.61 3.83 14.54; Zr97 7.69 2.00 14.34; Zr103 10.73 3.57 14.75; O107 9.78 1.61 14.92; O110 5.68 1.41 14.47; O111 12.16 5.19 14.82; O114 9.62 5.44 15.14; O117 12.44 2.52 15.70; O119 10.31 3.61 16.99; H125 9.64 4.27 17.19; F127 7.53 1.49 16.34; H128 8.78 1.27 17.31; O129 9.58 1.29 17.89; H130 10.07 2.74 17.43; H131 9.26 1.18 18.79"}, "notes_on_the_results": {"doubts": ["Every OH bridges two Zr, whereas half of those on the like face of HfO₂ are terminal, so the two differ in their sites as well as their cation."]}, "run_times": ["search for the step's paths with the learned potential PET-MAD and D3(BJ) (131 atoms): 3,689 s on 16 vCPUs (Intel Xeon).", "starts for a second search with the learned potential PET-MAD and D3(BJ) (131 atoms): 583 s on 8 vCPUs (AMD EPYC).", "searches for saddles and their ends with a learned potential, and not DFT (131 atoms): 212 s on one shared H100.", "single points on a second search's paths with the learned potential PET-MAD and D3(BJ) (131 atoms): 248 s on 4 vCPUs (AMD EPYC).", "r²SCAN+rVV10 relaxation, with the learned potential PET-MAD choosing the steps, 14 runs (125 to 131 atoms): 43 to 196 s each on 16 vCPUs (AMD EPYC, Intel Xeon).", "r²SCAN+rVV10 single point, with a search for lower electronic states, 16 runs (125 to 131 atoms): 86 to 256 s each on 16 vCPUs (AMD EPYC, Intel Xeon, Intel Xeon 6975P-C).", "r²SCAN+rVV10 relaxation of a molecule in the DFT code, with the learned potential PET-MAD choosing the steps, 4 runs (2 to 3 atoms): 11 to 14 s each on 8 vCPUs (AMD EPYC).", "r²SCAN+rVV10 single point of a molecule in the DFT code, with a search for lower electronic states, 4 runs (2 to 3 atoms): 12 to 17 s each on 8 vCPUs (AMD EPYC).", "r²SCAN+rVV10 search for saddles and their ends in the DFT code, with the learned potential PET-MAD choosing the steps (131 atoms): 228 s on 16 vCPUs (AMD EPYC).", "search for the lowest product with the learned potential PET-MAD and D3(BJ), 2 runs (128 to 131 atoms): 280 to 357 s each on 16 vCPUs (Intel Xeon).", "first guesses at the step's saddles with the learned potential PET-MAD and D3(BJ) (128 atoms): 338 s on 16 vCPUs (Intel Xeon).", "relaxations with a learned potential, and not DFT (125 atoms): 16 s on one shared H100.", "checks of the proposed structures with the learned potential PET-MAD and D3(BJ) (128 atoms): 40 s on 8 vCPUs (AMD EPYC).", "relaxations with the learned potential PET-MAD and D3(BJ) (125 atoms): 86 s on 8 vCPUs (Intel Xeon).", "rev-vdW-DF2 single point of a molecule in the DFT code, with a search for lower electronic states, 4 runs (2 to 3 atoms): 9 to 13 s each on 8 vCPUs (AMD EPYC).", "RPBE single point of a molecule in the DFT code, with a search for lower electronic states, 4 runs (2 to 3 atoms): 6 to 7 s each on 8 vCPUs (AMD EPYC).", "HSE06-D3(BJ) single point of a molecule in the DFT code, with a search for lower electronic states, 4 runs (2 to 3 atoms): 11 to 13 s each on 8 vCPUs (AMD EPYC).", "ωB97M-V single point of a molecule in the DFT code, with a search for lower electronic states, 4 runs (2 to 3 atoms): 30 to 34 s each on 8 vCPUs (AMD EPYC).", "rev-vdW-DF2 single point, with a search for lower electronic states (126 atoms): 45 s on 16 vCPUs (AMD EPYC).", "RPBE single point, with a search for lower electronic states (126 atoms): 38 s on 16 vCPUs (AMD EPYC).", "HSE06-D3(BJ) single point, with a search for lower electronic states (126 atoms): 15 s on one H200.", "ωB97M-V single point, with a search for lower electronic states (126 atoms): 39 s on one H200.", "rev-vdW-DF2 single points on 3 structures in the DFT code, with a search for lower electronic states (131 atoms): 286 s on 16 vCPUs (Intel Xeon).", "RPBE single points on 3 structures in the DFT code, with a search for lower electronic states (131 atoms): 134 s on 16 vCPUs (Intel Xeon).", "HSE06-D3(BJ) single points on 3 structures in the DFT code, with a search for lower electronic states (131 atoms): 46 s on one H200.", "ωB97M-V single points on 3 structures in the DFT code, with a search for lower electronic states (131 atoms): 129 s on one H200.", "r²SCAN+rVV10 force constants by finite differences in the DFT code, 4 runs (125 to 131 atoms): 135 to 526 s each on 16 vCPUs (AMD EPYC).", "r²SCAN+rVV10 force constants by finite differences in the DFT code, 4 runs (2 to 3 atoms): 25 to 38 s each on 8 vCPUs (AMD EPYC)."]}